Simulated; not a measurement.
{"formula": "Mg2PN3", "space_group": "Cmc2_1", "property": "point defect", "of": {"defect": "Li on Mg's site"}, "method": {"name": "HSE06 supercell at one k-point, with the atoms held where r²SCAN left them after a search in PBEsol, and corrected for its size", "program": "VASP 6.6.1, with our DFT code for the band gap and the permittivities, and pydefect 0.10.1 for the correction", "known_error": "Only two deep acceptors' levels were checked, which were 0.06 and 0.13 eV deeper than measured; it binds localised holes less deeply than our study in r²SCAN, by up to 2 eV in the widest gaps."}, "notes": ["Charges from +1 to −1 were calculated, in a supercell of 72 atoms whose images lie 9.7 Å apart. There, at one mean-value k-point, away from Γ, VASP relaxed seven defect structures with PBEsol, and then, with r²SCAN, the best at each charge that the defect held. A relaxation stops, often at its first step in the second functional, once it is predicted to gain under 4 meV more in the first or 8 meV in the second, and that gain is counted. One that runs out of steps may have up to 50 meV left. The size correction (after Kumagai and Oba) uses a static permittivity of 7.4 to 12.8 by axis.", "Only the nearest neighbours are listed, so longer bonds may be left out.", "The remaining notes are on the crystal's structure and ground state.", "The gap in r²SCAN is typically 20 to 30% too narrow, by our tests."], "caution": "Some of these results are doubtful; see the notes after them.", "structure": {"cell": {"a": 9.723, "b": 5.653, "c": 4.708}, "sites": [["Mg", "8b", 0.1633, 0.1662, 0], ["P", "4a", 0, 0.338, 0.478], ["N", "4a", 0, 0.3901, 0.1236], ["N", "8b", 0.1405, 0.1968, 0.5498]], "relaxed_in": "r²SCAN", "starting_structure": "a calculated one from the Materials Project"}, "values": {"host_band_gap_eV": 5.06, "stable_charges": [0, -1], "further_charges_may_be_stable": true, "transition_levels": [{"charges": "0/-1", "above_valence_band_eV": null, "below_conduction_band_eV": null}]}, "ground_state": {"method": "r²SCAN", "program": "our DFT code", "energy_above_hull_meV_per_atom": 0, "magnetic_order": "none"}, "notes_on_the_results": {"notes": ["VASP then ran HSE06 on two of the defect's structures and on the perfect cell, with the atoms held. Those are the states that were stable in r²SCAN or might become so, and the hybrid hasn't tested any other charge. The valence-band top is the perfect cell's highest level, moved by r²SCAN's step from its k-point to the true top, and the gap of 5.1 eV is HSE06's by our DFT code.", "As the Fermi level rises through the gap, the defect's charge goes from 0 to −1. (0/−1) isn't settled: at a charge of 0, the study in r²SCAN, with self-interaction taken out, traps its hole, and the hybrid binds it less than that study does, and by under 0.6 eV if at all, on a structure from that study. It isn't known whether the defect can turn positive.", "Counting from the valence-band top, the study from r²SCAN's energies, in the same gap, has (0/−1) at 0.68 eV. That study's energy at a charge of 0 isn't plain r²SCAN's, whose self-interaction tends to spread a carrier. The trapped hole's energy is taken from its orbital, as calculated in the same structure without that carrier.", "At a charge of −1, it has 4 N at 2.10 to 2.15 Å, where Mg had 4 N at 2.07 to 2.14 Å.", "With self-interaction taken out, the study in r²SCAN traps a hole 0.68 eV from the valence-band top, at a charge of 0. Methods can differ by half an eV or more on such a carrier, even on one structure.", "These further numbers aren't settled. A state at a charge of 0 isn't counted, since a carrier is bound less than in r²SCAN with its self-interaction taken out. If it is counted, then by HSE06's own states, at 0 and −1, (0/−1) lies 0.26 eV above the valence-band top.", "No starting structure put a second hole into the first one's distortion, so a state with two may lie lower than any here, which would deepen its level or add one.", "HSE06 often makes so wide a gap too narrow, by a few tenths of an eV or, in the widest, by over 2 eV, so levels may lie further from one edge or both than is given, and one just inside the true gap may be missed."]}, "run_times": {"this_property": ["Our DFT code, r²SCAN single point (12 atoms, 72 k-points): 4 s on 4 vCPUs (AMD EPYC).", "Our DFT code, HSE06 single point with band energies (12 atoms, 48 k-points, bands at 5 k-points): 20 s on 16 vCPUs (AMD EPYC).", "Our DFT code, r²SCAN single point with band energies (12 atoms, 126 k-points, bands at 4 k-points): 8 s on 4 vCPUs (AMD EPYC).", "Our DFT code, r²SCAN DFPT Γ-point phonons, permittivity and Born charges with their ground state (12 atoms, 72 k-points, further k-points of its own for the field's response): 19 s on 16 vCPUs (Intel Xeon).", "pydefect, finite-size charge corrections, 14 runs: 2 to 3 s each on 4 vCPUs, summing to 31 s.", "Its runs, timed or not, include those on the perfect crystal, and the semilocal search for the defect's structures."]}}